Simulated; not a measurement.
{"formula": "TiPt3Al2", "space_group": "P-3m1", "property": "optical response and colour of a metal", "method": {"name": "r²SCAN", "program": "dft", "known_error": "In our tests on 21 metals, its reflectance near 633 nm missed the measured one by 4 percentage points in the median, but by 19 to 28 in copper, TiN and AuAl₂, and in an earlier test by 38 in VN."}, "notes": ["The spectrum is that of independent particles, without local fields or spin–orbit coupling. The free electrons' damping isn't calculated, but taken as 0.1 eV. The transitions between bands are smeared by 0.1 eV, and their lifetimes, which would smooth peaks and dips, are left out.", "A reflectance is a flat surface's at normal incidence, and the colour is that of its mirror reflection in daylight. They and ε are means over polarisations. The film is free-standing and has that mean ε, and the sunlight is AM1.5G. The sphere is far smaller than the wavelength, and a value for a range is a mean over photon energy. The dip is the lowest clear local minimum from 390 to 750 nm, and its place is only rough.", "The lowest plasmon is taken as the first energy at which ε₁ rises through zero with an ε₂ under 2, or under 5 if that zero is sharp. The strongest peak of energy loss can lie far higher. Over 8 eV ε₁ often grazes zero, so the plasmon can be many eV wide, and another zero could have counted. Its energy hasn't been tested against measurement."], "structure": {"cell": {"a": 4.326, "c": 11.119}, "sites": [["Ti", "2d", "1/3", "2/3", 0.169], ["Pt", "2c", 0, 0, 0.2764], ["Pt", "2d", "1/3", "2/3", 0.423], ["Pt", "2d", "1/3", "2/3", 0.9316], ["Al", "1a", 0, 0, 0], ["Al", "1b", 0, 0, 0.5], ["Al", "2d", "1/3", "2/3", 0.672]], "relaxed_in": "r²SCAN", "starting_structure": "a calculated one from the Alexandria database"}, "values": {"unscreened_plasma_energy_of_free_electrons_eV": 4.1, "least_unscreened_plasma_energy_over_polarisations_eV": 3.21, "polarisation_of_plasmon_and_onset": "across c", "lowest_plasmon_eV": 18.77, "interband_onset_eV": null, "reflectance_percent": {"450 nm": 42, "550 nm": 52, "633 nm": 57, "650 nm": 57}, "permittivity_at_633_nm": {"ε1": -4.5, "ε2": 17}, "dip_in_reflectance": {"wavelength_nm": 390, "reflectance_percent": 35}, "interband_ε2": {"0.5 eV": 89, "0.75 eV": 48, "1 eV": 34, "1.25 eV": 25, "1.5 eV": 21, "2 eV": 16, "3 eV": 9.1, "5 eV": 9.7}, "plasmonic_quality_−ε1/ε2_at_633_nm": 0.26, "colour_CIELAB": {"L*": 77, "a*": 1, "b*": 11, "C*": 11}, "sunlight_absorbed_by_an_opaque_piece_percent": 40, "daylight_through_a_10_nm_film_percent": 31, "width_of_hyperbolic_range_eV": 0.0, "absorption_of_a_small_sphere_in_water_um2_per_um3": {"400 to 700 nm": 20, "700 to 1350 nm": 5.8}, "mean_interband_ε2_from_800_to_2500_nm": 38}, "ground_state": {"method": "r²SCAN", "program": "dft", "energy_above_hull_meV_per_atom": 80, "magnetic_order": "none"}, "notes_on_the_results": {"notes": ["The free electrons' plasma energy is 4.10 eV (4.5 across c and 3.2 along c). The plasmon is given for light polarised across c, where the crystal conducts best. That polarisation's ε₁ first rises through zero at 2.87 eV, but with an ε₂ of 9.0 that is too damped to count as a plasmon. The lowest zero that is sharp, or has little loss, is the plasmon at 18.77 eV.", "Up to 8 eV, the mean ε₂ of the transitions between bands has a local peak of 14 at 4.2 eV. For light polarised across c, the ε₂ of the transitions between bands is already over 1 at 0.3 eV, the lowest energy that is looked at, so no onset is given. A clear window, in which it stays under 1 just above the plasmon, is looked for only where the plasmon lies under 5 eV.", "At 633 nm, depending on the polarisation, it reflects 58% across c and 55% along c, a contrast of 3 points.", "Between 0.5 and 5 eV, a small sphere of it in water absorbs with its most prominent peak at 2.94 eV, where its cross-section for each volume is 26 μm² per μm³ and ε is 0.62 + 8.7i for the polarisation that absorbs most. By 5 eV that cross-section has risen further, to 53. The sphere's plasmon needs ε₁ near −3.5 and a small ε₂.", "From 2.34 eV to 2.87 eV, ε₁ is negative for one polarisation and positive for another, and that is the widest of several such stretches. But to count as hyperbolic it has to be larger in size than ε₂ in both, and no such range is 0.05 eV wide. Within that stretch it comes nearest at 2.46 eV, where ε is −2.4 + 12i across c and 2.0 + 9.5i along c."]}, "run_times": {"this_property": ["r²SCAN single point with independent-particle optics (12 atoms, 400 k-points, 170 bands, k·p interpolation between the k-points): 80 s on 4 vCPUs (AMD EPYC)."]}}